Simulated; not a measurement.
{"conductor": "Ru (hcp)", "grain_boundary": "asymmetric 70° boundary (10 -6 -4 1)/(8 -6 -2 -9)", "guest": "C", "series": ["One C atom in each repeat of the asymmetric 70° boundary (10 -6 -4 1)/(8 -6 -2 -9) of Ru (hcp)"], "method_of_the_energies": "Plane-wave PAW DFT in our DFT code, at 0 K, without vibrations or spin–orbit coupling. The periodic cell has 238 atoms, and two boundaries about 16 Å apart, which an inversion makes alike. r²SCAN relaxed its atoms (to 0.015 eV/Å, on a coarser mesh, and without the program's test for saddles) and its third vector. The energies are single points on a mesh of 20 k-points in the whole zone, in a single layer along the normal, with a Gaussian smearing of 0.15 eV extrapolated to none, and with the search for lower electronic states on. Those in PBEsol and RPBE are on r²SCAN's structures, scaled evenly to each method's own bulk volume. The plane waves fade out smoothly around 540 eV in r²SCAN, 510 eV in PBEsol and 510 eV in RPBE. The segregation energy is the cost of moving the guest to the boundary from the perfect crystal, so a negative one favours the boundary. In the perfect crystal the guest has the lowest of 3 forms that r²SCAN relaxed, in holes that a learned potential proposed or in an atom's place. That cell is fixed, and has 144 sites and 66 k-points. Any of the host's atoms that are gained or lost count at the bulk's energy. The clean boundary has the same cutoffs and k-points.", "method_of_the_resistance": "Landauer transmission at zero bias between two semi-infinite perfect crystals, from plane-wave PAW DFT in our DFT code, in r²SCAN, PBEsol and LAK (the meta-GGA of Lebeda, Aschebrock and Kümmel), all on one structure. The junction's potential comes from a slab of 344 atoms, with about 15 Å or more of each crystal, k-points that span 38 Å or more, a Gaussian smearing of 0.1 eV and no search for lower electronic states. Each crystal's potential comes from a bulk run of its own. The plane waves fade out smoothly around 540 eV in r²SCAN, 510 eV in PBEsol and 570 eV in LAK. The conductance per area, G, is averaged over the electrons' energies at 300 K, with the atoms at rest, and is summed over 52 inequivalent k-points in r²SCAN, on a fixed mesh of 10×10. With G₁ and G₂ the perfect crystals' ballistic conductances, the specific resistance is 1/G − (1/G₁ + 1/G₂)/2, a formula that takes the arriving electrons' directions to be randomised. 1 fΩ m² is 10⁻¹⁵ Ω m². The junction is one boundary of the periodic cell, cut midway to the next on each side, and not relaxed again. The program's second, refined self-consistent run was left out.", "structure_found_by": "The clean boundary is the lowest that r²SCAN relaxed after a search on learned potentials. The learned potential PET-MAD relaxed one C atom in each of 152 of the boundary's holes, which gave 94 unlike sites that lie within 4 Å of its plane and beside a disturbed atom. This series takes that potential's three lowest, and others spread evenly over its ranks. This one was number 2 from the lowest, and r²SCAN relaxed it, with no annealing. The guests repeat with the cell.", "tests": "For three lone O and C atoms at such boundaries in Ru and Cu, finer meshes at the boundary changed the segregation energy by at most 0.025 eV (2.5%). A finer sum over k-points, with 15 Å of each crystal in place of 11, changed the added resistance by at most 3% of itself. Thicker grains weren't tested with a guest. Without one, grains about 1.7 times as thick changed the resistance by 7% in MoSi2, by 4% in Cu and by under 2% in seven other conductors. On 15 ordered grain boundaries in 11 conductors, 25 Å of each crystal in the slab changed the resistance by at most 0.5%. As a second code, SIESTA with TBtrans repeated 21 of our smaller general boundaries and faults in PBEsol, on the same structures and by the same formula. Of those, 9 had guests, and all were drawn at random. Our DFT code's whole resistance differed from SIESTA's by a median 0.9%, and by at most 19%.", "lab_check": "We found no usable measurement of what a known amount of an impurity adds to a boundary's resistance. On elemental metals' clean boundaries this method missed its lab check, as in earlier studies, since real polycrystals resisted up to several times as much. These energies haven't been compared with measurements.", "geometry": {"chosen": "At random, from the boundaries with unlike planes on the two sides that fit a small periodic cell, are turned by over 15° and lie over 10° from a symmetric one. It stands for a general boundary, but isn't a draw from a real film's.", "lower grain": {"plane": "(10 -6 -4 1)", "along_x": "[0 -1 1 -2]"}, "upper grain": {"plane": "(8 -6 -2 -9)", "along_x": "[-2 -5 7 0]"}, "disorientation_deg": 70, "that_smallest_equivalent_rotation's_axis_from_the_boundary's_normal_deg": 36, "largest_strain_of_either_grain_in_the_plane_percent": 0.14, "r²SCAN_lattice_constants_A": [2.704, 2.704, 4.262]}, "guests_per_nm2": 0.99, "segregation_energy_eV": {"r²SCAN": -1.73, "PBEsol": -1.71, "RPBE": -1.52}, "resistance": {"r²SCAN": {"specific_resistance_fOhm_m2": 0.722, "conductance_per_fOhm_m2": 0.7374, "perfect_crystal's_ballistic_conductance_per_fOhm_m2": {"lower grain": 1.48, "upper grain": 1.69}, "percent_of_channels_reflected": {"lower grain": 50.3, "upper grain": 56.3}, "percent_that_must_reflect_for_want_of_a_channel_at_the_same_wavevector_of_this_cell": {"lower grain": 0.0, "upper grain": 12.0}, "change_in_the_resistance_on_every_other_k_point_percent": 0.6}, "PBEsol": {"specific_resistance_fOhm_m2": 0.724, "conductance_per_fOhm_m2": 0.7349, "perfect_crystal's_ballistic_conductance_per_fOhm_m2": {"lower grain": 1.48, "upper grain": 1.68}, "percent_of_channels_reflected": {"lower grain": 50.2, "upper grain": 56.2}, "percent_that_must_reflect_for_want_of_a_channel_at_the_same_wavevector_of_this_cell": {"lower grain": 0.0, "upper grain": 13.0}, "change_in_the_resistance_on_every_other_k_point_percent": 0.4}, "LAK": {"specific_resistance_fOhm_m2": 0.728, "conductance_per_fOhm_m2": 0.7346, "perfect_crystal's_ballistic_conductance_per_fOhm_m2": {"lower grain": 1.48, "upper grain": 1.69}, "percent_of_channels_reflected": {"lower grain": 50.5, "upper grain": 56.5}, "percent_that_must_reflect_for_want_of_a_channel_at_the_same_wavevector_of_this_cell": {"lower grain": 0.0, "upper grain": 12.0}, "change_in_the_resistance_on_every_other_k_point_percent": 0.6}}, "its_range_across_methods_as_percent_of_their_mean": 0.8, "resistivity_that_one_such_boundary_across_a_line_every_10_nm_would_add_uOhm_cm": {"r²SCAN": 7.22, "PBEsol": 7.24, "LAK": 7.28}, "the_clean_boundary": {"r²SCAN_energy_J_m2": 2.21, "specific_resistance_fOhm_m2": {"r²SCAN": 0.76, "PBEsol": 0.763, "LAK": 0.765}}, "added_resistance": {"fOhm_m2": {"r²SCAN": -0.037, "PBEsol": -0.039, "LAK": -0.037}, "as_percent_of_the_clean": {"r²SCAN": -4.9, "PBEsol": -5.1, "LAK": -4.8}, "agreement": "Every method has the resistance fall.", "fOhm_m2_on_every_other_k_point": {"r²SCAN": -0.035, "PBEsol": -0.036, "LAK": -0.035}}, "the_boundary": {"about": "In r²SCAN, against the perfect crystal with as many atoms. An atom is disturbed if its dozen or so nearest neighbours lie, as a root mean square, over 0.26 Å from their places on either side. Those counts, the distances and the holes are of the host's atoms alone. A guest's neighbours reach to 1.25 times its shortest bond to another element, allowing for the atoms' sizes.", "guests": [{"height_over_the_boundary's_plane_A": -0.6, "neighbours_A": [["Ru", 1.97], ["Ru", 1.97], ["Ru", 1.99], ["Ru", 2.11], ["Ru", 2.27]], "Voronoi_volume_A3": 10.2, "Bader_charge_e": -0.79}], "the_guest_in_the_bulk": {"sort": "an added atom", "neighbours_A": [["Ru", 2.0], ["Ru", 2.0], ["Ru", 2.0], ["Ru", 2.0], ["Ru", 2.0], ["Ru", 2.0]], "Voronoi_volume_A3": 8.0, "Bader_charge_e": -0.9}, "farthest_that_a_host_atom_moved_A": 0.31, "with_the_guests": {"repeat's_area_A2": 100.7, "excess_volume_A3_per_A2": 0.33, "disturbed_atoms_per_nm2": 37.7, "thickness_of_their_layer_A": 6.9, "change_in_pairs_within_3.24_A_per_nm2": {"Ru–Ru": -17.9}, "shortest_distances_A": {"Ru–Ru": {"here": 2.39, "in_the_bulk": 2.64}}, "roomiest_hole's_distance_to_its_atoms_A": {"here": 2.12, "in_the_bulk": 1.89}}, "clean": {"repeat's_area_A2": 100.7, "excess_volume_A3_per_A2": 0.29, "disturbed_atoms_per_nm2": 38.7, "thickness_of_their_layer_A": 6.9, "change_in_pairs_within_3.24_A_per_nm2": {"Ru–Ru": -16.9}, "shortest_distances_A": {"Ru–Ru": {"here": 2.39, "in_the_bulk": 2.64}}, "roomiest_hole's_distance_to_its_atoms_A": {"here": 2.11, "in_the_bulk": 1.89}}}, "structure": {"repeat_in_the_plane_A": [[9.7382, 0.0, 0.0], [4.1066, 10.3436, 0.0]], "lower_crystal": {"fills_the_heights_below_A": -0.134, "vectors_A": [[-9.7382, 0.0, 0.0], [-4.1066, -10.3436, 0.0], [-3.7427, -2.0334, 0.2681]], "atoms_A": [["Ru", 5.054, 1.687, -1.586], ["Ru", 3.558, 0.169, -0.022]]}, "atoms_between_A": [["Ru", 3.565, 0.165, -0.027], ["Ru", 10.28, 10.179, 0.027], ["Ru", 3.911, 8.488, 0.289], ["Ru", 6.548, 8.137, 0.313], ["Ru", 9.913, 6.445, 0.528], ["Ru", 2.8, 6.115, 0.567], ["Ru", 6.176, 4.416, 0.784], ["Ru", 8.797, 4.067, 0.798], ["Ru", 2.445, 2.373, 1.023], ["Ru", 5.059, 2.038, 1.078], ["Ru", 8.417, 0.349, 1.313], ["Ru", 1.32, 0.007, 1.351], ["Ru", 8.791, 8.664, 1.61], ["Ru", 11.404, 8.322, 1.667], ["Ru", 5.032, 6.632, 1.891], ["Ru", 7.661, 6.284, 1.917], ["Ru", 11.056, 4.59, 2.089], ["Ru", 3.93, 4.249, 2.143], ["Ru", 9.934, 2.203, 2.384], ["Ru", 7.302, 2.543, 2.399], ["Ru", 3.556, 0.507, 2.675], ["Ru", 6.162, 0.183, 2.722], ["Ru", 3.912, 8.855, 2.926], ["Ru", 6.514, 8.496, 2.99], ["Ru", 9.939, 6.803, 3.225], ["Ru", 2.794, 6.495, 3.27], ["Ru", 8.817, 4.412, 3.419], ["Ru", 6.174, 4.762, 3.485], ["Ru", 2.447, 2.693, 3.714], ["Ru", 5.056, 2.394, 3.746], ["Ru", 8.398, 0.704, 3.951], ["Ru", 1.338, 0.338, 4.016], ["Ru", 8.842, 8.994, 4.278], ["Ru", 11.435, 8.711, 4.396], ["Ru", 7.621, 6.631, 4.52], ["Ru", 5.019, 7.051, 4.618], ["Ru", 11.029, 4.868, 4.752], ["Ru", 3.939, 4.633, 4.758], ["Ru", 9.958, 2.527, 4.985], ["Ru", 7.287, 2.889, 5.063], ["Ru", 3.552, 0.889, 5.356], ["Ru", 6.153, 0.536, 5.51], ["Ru", 6.714, 8.819, 5.815], ["Ru", 9.858, 7.103, 5.893], ["Ru", 8.759, 4.791, 5.952], ["Ru", 12.346, 6.814, 5.973], ["Ru", 6.144, 5.289, 6.238], ["Ru", 5.018, 2.89, 6.273], ["C", 8.54, 8.476, 6.467], ["Ru", 8.573, 0.319, 6.489], ["Ru", 2.348, 2.96, 6.496], ["Ru", 1.307, 0.474, 6.62], ["Ru", 4.29, 8.533, 6.732], ["Ru", 3.688, 5.044, 7.187], ["Ru", 11.315, 8.787, 7.354], ["Ru", 9.515, 2.588, 7.385], ["Ru", 10.772, 5.036, 7.45], ["Ru", 6.968, 2.053, 7.724], ["Ru", 7.722, 7.039, 7.772], ["Ru", 8.843, 9.502, 8.121], ["Ru", 7.976, 4.472, 8.184], ["Ru", 4.237, 1.714, 8.254], ["Ru", 5.14, 6.708, 8.473], ["Ru", 6.144, 9.116, 8.595], ["Ru", 5.501, 4.076, 8.607], ["Ru", 1.663, 1.477, 8.826], ["Ru", 12.158, 6.446, 9.012], ["Ru", 2.763, 3.758, 9.104], ["Ru", 3.565, 8.757, 9.263], ["Ru", 8.798, 1.049, 9.283], ["Ru", 9.531, 6.038, 9.541], ["Ru", 9.952, 3.425, 9.708], ["Ru", 6.182, 0.676, 9.793], ["Ru", 10.651, 8.448, 9.802], ["Ru", 6.901, 5.679, 10.13], ["Ru", 7.305, 2.99, 10.198], ["Ru", 8.038, 8.048, 10.291], ["Ru", 3.535, 0.276, 10.351], ["Ru", 4.303, 5.32, 10.599], ["Ru", 4.67, 2.634, 10.689], ["Ru", 5.046, 10.272, 10.841], ["Ru", 5.42, 7.697, 10.895], ["Ru", 11.443, 4.956, 11.172], ["Ru", 2.07, 2.305, 11.277], ["Ru", 12.148, 9.894, 11.407], ["Ru", 12.543, 7.319, 11.452], ["Ru", 8.803, 4.579, 11.708], ["Ru", 9.179, 1.921, 11.762], ["Ru", 9.52, 9.539, 11.942], ["Ru", 9.917, 6.949, 11.981], ["Ru", 6.177, 4.193, 12.244], ["Ru", 6.543, 1.552, 12.282], ["Ru", 6.919, 9.174, 12.473], ["Ru", 7.299, 6.578, 12.536], ["Ru", 3.562, 3.827, 12.775], ["Ru", 3.934, 1.196, 12.819], ["Ru", 4.294, 8.817, 13.027], ["Ru", 4.676, 6.209, 13.06], ["Ru", 10.665, 3.46, 13.313], ["Ru", 1.306, 0.832, 13.351], ["Ru", 11.413, 8.446, 13.558], ["Ru", 11.79, 5.838, 13.611], ["Ru", 8.044, 3.081, 13.837], ["Ru", 8.427, 0.46, 13.884], ["Ru", 8.793, 8.077, 14.098], ["Ru", 9.169, 5.472, 14.147], ["Ru", 5.425, 2.717, 14.378], ["Ru", 5.803, 0.094, 14.417], ["Ru", 6.168, 7.712, 14.636], ["Ru", 6.545, 5.101, 14.683], ["Ru", 2.806, 2.352, 14.911], ["Ru", 7.288, 10.067, 14.95], ["Ru", 3.55, 7.34, 15.168], ["Ru", 3.928, 4.728, 15.218], ["Ru", 9.921, 1.982, 15.448], ["Ru", 4.667, 9.71, 15.489], ["Ru", 10.664, 6.973, 15.71], ["Ru", 11.042, 4.36, 15.754], ["Ru", 7.3, 1.613, 15.985], ["Ru", 11.784, 9.339, 16.027]], "upper_crystal": {"fills_the_heights_above_A": 16.135, "vectors_A": [[-9.7382, 0.0, 0.0], [-4.1066, -10.3436, 0.0], [0.7426, 4.988, 0.2679]], "atoms_A": [["Ru", 8.042, 6.603, 16.246], ["Ru", 8.42, 3.986, 16.291]]}}, "run_times": ["relaxations of the guest in the boundary's holes, on the learned potential PET-MAD (238 atoms): 542 s on 32 vCPUs (AMD EPYC).", "r²SCAN relaxation of the boundary with its guest, in our DFT code (238 atoms): 23 s on one H200.", "r²SCAN single points of the grains' perfect crystals, in our DFT code, 2 runs (2 atoms): 10 to 12 s each on one H200.", "r²SCAN relaxation of the clean boundary, in our DFT code (236 atoms): 16 s on one H200.", "relaxations of the guest in the perfect crystal's holes, on the learned potential PET-MAD (145 atoms): 63 s on 16 vCPUs (Intel Xeon).", "r²SCAN relaxation of the guest in the perfect crystal, in our DFT code, 3 runs (144 to 145 atoms): 190 to 307 s each on 16 vCPUs (AMD EPYC).", "r²SCAN single point of the perfect supercell, in our DFT code (144 atoms): 56 s on 16 vCPUs (AMD EPYC).", "r²SCAN single point of the guest in the perfect crystal, in our DFT code (145 atoms): 96 s on one H200.", "r²SCAN single point of the perfect supercell, in our DFT code (144 atoms): 72 s on one H200.", "PBEsol relaxation of the bulk, in our DFT code (2 atoms): 8 s on 16 vCPUs (AMD EPYC).", "PBEsol single point of the guest in the perfect crystal, in our DFT code (145 atoms): 54 s on one H200.", "PBEsol single point of the perfect supercell, in our DFT code (144 atoms): 40 s on one H200.", "RPBE relaxation of the bulk, in our DFT code (2 atoms): 9 s on 16 vCPUs (AMD EPYC).", "RPBE single point of the guest in the perfect crystal, in our DFT code (145 atoms): 67 s on one H200.", "RPBE single point of the perfect supercell, in our DFT code (144 atoms): 44 s on one H200.", "r²SCAN single point of the bicrystal with its guests, in our DFT code (238 atoms): 93 s on one H100.", "PBEsol single point of the bicrystal with its guests, in our DFT code (238 atoms): 46 s on one H200.", "PBEsol single points of the grains' perfect crystals, in our DFT code (2 atoms): 13 s on one H200.", "RPBE single point of the bicrystal with its guests, in our DFT code (238 atoms): 61 s on one H200.", "RPBE single points of the grains' perfect crystals, in our DFT code (2 atoms): 9 s on one H200.", "r²SCAN single point of the bicrystal, in our DFT code (236 atoms): 90 s on one H200.", "PBEsol single point of the bicrystal, in our DFT code (236 atoms): 50 s on one H200.", "RPBE single point of the bicrystal, in our DFT code (236 atoms): 46 s on one H200.", "r²SCAN transmission in our DFT code, 2 runs (343 to 344 atoms): 297 to 323 s each on one H200.", "PBEsol transmission in our DFT code, 2 runs (343 to 344 atoms): 279 to 289 s each on one H200.", "LAK transmission in our DFT code, 2 runs (343 to 344 atoms): 324 to 333 s each on one H200.", "r²SCAN relaxation of the boundary with its guests taken out again, in our DFT code (236 atoms): 21 s on one H100."]}